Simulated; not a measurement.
{"formula": "RhPt3Sb8", "space_group": "R-3", "property": "relaxed structure and formation energy", "method": {"name": "r²SCAN", "program": "our DFT code", "known_error": "On compounds other than oxides and halides in our tests, it missed measured formation enthalpies by 0.06 eV per atom and volumes by 1.6% on average. Its competing phases and elements may have used any of our builds. Put on one zero, their energies agreed within 0.13 meV per atom in nine of ten, but about one magnetic run in fifty ended in another state."}, "notes": ["A learned potential took the relaxation's first steps, and DFT finished it. No distortion of lower symmetry was looked for, except any that an order of spins or orbitals brings, so the crystal may be unstable against one.", "The values with spin–orbit coupling rest on a further run, with no atom moved. All the others leave it out. In our tests on six compounds, our DFT code and VASP differed by 0.01 eV per atom on average in the coupling's effect on the formation energy.", "The hull is built from a list of measured and predicted phases of these elements, in the same method. Most of those were relaxed by a learned potential and then loosely by DFT, which in a few left the potential's cell as it was.", "In our tests the cohesive energies of 22 transition metals missed by 0.4 eV per atom on average, and a compound carries its elements' errors in proportion.", "The states at the Fermi level are averaged over about 0.1 eV.", "A label such as Sb1 counts that element's sites, in the structure's order.", "The formation energy is relative to fcc Rh, fcc Pt and rhombohedral Sb.", "Our list of phases has no other structure of this formula, so none was compared."], "structure": {"cell": {"a": 9.182, "c": 11.209}, "sites": [["Rh", "3a", 0, 0, 0], ["Pt", "9e", 0.5, 0, 0], ["Sb", "6c", 0, 0, 0.3751], ["Sb", "18f", 0.0009, 0.2469, 0.8773]], "relaxed_in": "r²SCAN", "before_relaxation": {"source": "a guess, made by putting other elements into another crystal's structure, and relaxing or resizing it with learned potentials", "space_group": "R-3", "cell": {"a": 9.171, "c": 11.269}, "sites": [["Rh", "3a", 0, 0, 0], ["Pt", "9e", 0.5, 0, 0], ["Sb", "6c", 0, 0, 0.3756], ["Sb", "18f", 0.001, 0.2456, 0.8769]]}}, "values": {"formation_energy_eV_per_atom": -0.501, "energy_above_hull_meV_per_atom": 23, "cohesive_energy_eV_per_atom": 4.07, "band_gap_eV": 0.0, "states_at_fermi_level_per_eV_per_atom": 0.27, "unenhanced_sommerfeld_coefficient_mJ_per_K2_per_mol_of_atoms": 0.63, "density_g_per_cm3": 10.12, "volume_Å3_per_atom": 22.73, "magnetic_order": "none", "formation_energy_with_spin_orbit_eV_per_atom": -0.489, "band_gap_with_spin_orbit_eV": 0.0, "states_at_fermi_level_with_spin_orbit_per_eV_per_atom": 0.29, "dimensions_of_bonding": 3, "is_polar": false, "nearest_neighbours_Å": {"Rh–Sb": 2.65, "Pt–Sb": 2.69}, "neighbours": {"Rh": "6 Sb at 2.65 Å [octahedron, angles 85 to 95°]", "Pt": "6 Sb (2 at 2.69, 2 at 2.70 and 2 at 2.71 Å) [octahedron, angles 84 to 96°]", "Sb1": "3 Pt at 2.69 Å and 1 Sb at 2.80 Å", "Sb2": "1 Rh at 2.65 Å, 2 Pt at 2.70 and 2.71 Å and 1 Sb at 2.82 Å"}, "lowest_mixture_of_other_formulas": [{"formula": "PtSb2", "space_group": "Pa-3", "share_of_atoms": 0.75, "formation_energy_eV_per_atom": -0.53, "structure_is_from": "the Materials Project"}, {"formula": "RhSb2", "space_group": "P2_1/c", "share_of_atoms": 0.25, "formation_energy_eV_per_atom": -0.505, "structure_is_from": "the Materials Project"}], "energy_above_that_mixture_meV_per_atom": 23}, "notes_on_the_results": {"notes": ["The relaxed crystal is itself among the listed phases, one built by analogy with a form of Pd₃AuSb₈.", "No lower state came from starting with parallel spins."]}, "run_times": {"relaxation_and_ground_state": ["The learned potential PET-MAD, first guess at the structure, which DFT may not use (12 atoms): 13 s on 4 vCPUs (AMD EPYC).", "Our DFT code, r²SCAN single point, 2 runs (12 atoms): 8 s (32 k-points, spin-polarised) and 13 s (128 k-points, light settings) on 4 vCPUs (AMD EPYC).", "Our DFT code, r²SCAN single point, 3 runs (12 atoms): from 5 s to 10 s (both of those: 128 k-points, spin-polarised, light settings) on 16 vCPUs (AMD EPYC), summing to 25 s.", "Our DFT code, r²SCAN relaxation (12 atoms, 128 k-points, 7 steps): 9 s on 16 vCPUs (AMD EPYC).", "Our DFT code, r²SCAN single point with band energies (12 atoms, 196 k-points, bands at 136 k-points): 20 s on 16 vCPUs (AMD EPYC).", "Our DFT code, r²SCAN single point with density of states (12 atoms, 81 k-points, 648-point k-mesh for the density of states): 12 s on 16 vCPUs (AMD EPYC).", "Our DFT code, r²SCAN+SOC single point with density of states (12 atoms, 81 k-points, 648-point k-mesh for the density of states): 32 s on 16 vCPUs (AMD EPYC).", "Together these used 28 vCPU-minutes."]}}